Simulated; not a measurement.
{"material": "amorphous Tb₀.₉Hf₀.₁O₁.₅₅ on Ga₂AsP", "family": "amorphous insulators on silicon, germanium and other cubic channels", "design": {"channel": "Ga2AsP", "host": "Tb", "guest": "Hf", "share": 0.1, "nitrogen": 0}, "what": "one periodic stack of amorphous Tb₀.₉Hf₀.₁O₁.₅₅ and Ga₂AsP(001), with two interfaces", "formula": "Ga48Hf5Tb42As20O85P20", "method": "A stack is periodic, with two abrupt interfaces on Ga₂AsP(001), and has no native oxide, interlayer, hydrogen or fixed charge. Both of the channel's faces end in Ga. The insulator has just enough extra anions to take the electrons of the faces' cut bonds. The channel is an unstrained, ordered cell of eight atoms, and not a random alloy. The insulator was melted and quenched between the faces by the learned potential PET-MAD, with every mass set to 25 u, under restraints that keep the channel whole, its back bonds free of anions, the anions apart and the film unpolarised. Then r²SCAN relaxed it for up to about eight steps at one k-point, with the channel's inner planes held, and lined up the two sides by the potentials at their atoms. The insulator's edges are medians over 6 cells of the glass alone, which PET-MAD quenched and r²SCAN relaxed. They are from PBE0 with 1/ε∞ of exact exchange, in one snapshot of PET-MAD's zero-point and 300 K vibrations. The channel's edges are HSE06's at r²SCAN's lattice, with the valence edge raised as spin–orbit coupling raises r²SCAN's. The code is our DFT code, but for the channel's lattice and spin–orbit shift and the glass's ε∞, which are VASP's.", "check_against_measurements": {"summary": "This method failed its check, against internal photoemission from one group on 12 channels and photoemission from seven groups on silicon. Between channels, a change in the insulator's conduction edge over the channel's valence edge was 0.68 eV off (root mean square), where 0.5 was allowed and predicting no change gives 0.70. A change of insulator was 0.69 eV off for electrons, against 0.64, and 0.87 for holes, against 0.92. Without silica, both were about twice as far off as predicting no change. Against internal photoemission, the conduction edges of insulators other than silica lay 0.5 eV too low on silicon, on average, and 0.5 eV too high on germanium. Barriers for holes were 0.7 eV too high on average, and Al₂O₃'s and HfO₂'s on silicon 0.9 to 2.3 eV too high. Nine of the alloy channels weren't compared, SiGe among them. The channel's gap, which the barrier for electrons subtracts, is unchecked, as are the density, the permittivity and the bonds.", "properties": {}}, "known_limit": "Where our DFT code holds a lanthanide's 4f shell in the core, it uses pslibrary's PAW files with an added f projector. That projector was set by agreement with VASP, so a repeat in VASP isn't wholly independent.", "caveats": ["The potential feels no long-range field, and it sets where the ions near the interface end up, and so the interface's dipole. Melting eight pairs again in r²SCAN moved their mean barriers by up to 0.7 eV, and the standard errors leave that out.", "A stack has a gap if r²SCAN gives it over 0.3 eV at its one k-point. The others are averaged in, and the mean is unsound if they are the majority.", "The learned potential treated Tb as Y. DFT has Tb with its 4f shell in the core, so the edges leave out any 4f levels.", "By our own rule, a cell is partly crystallised if its cations' strongest Bragg peak is over half a perfect crystal's. Glassy ones have 0.15 to 0.4 of it, and some lie between.", "The hybrid's gaps of these glasses can miss those of real films by about 2 eV either way. Silica's is 9.9 eV against a measured 8.9 (Afanas'ev and Stesmans, 2000)."], "this_stack": {"electron_barrier_ev": 1.243, "hole_barrier_ev": 2.649, "r2scan_gap_at_one_k_point_ev": 1.945}, "mean_of_all_stacks": {"electron_barrier_ev": 1.497, "hole_barrier_ev": 2.395, "percent_with_a_gap": 100.0}, "partly_crystallised": false, "strongest_bragg_peak_of_the_cations": 0.261, "mean_atom_of_the_channel_faces": {"bonds_to_insulator_anions": 2.0, "bonds_to_insulator_cations": 0.0, "bonds_along_the_face": 0.0, "share_with_under_four_bonds": 0.0}, "largest_force_left_ev_angstrom": 0.058, "quench_ps": 14.1, "structure_from_learned_potential": {"lattice_angstrom": [[11.115, 0.0, 0.0], [0.0, 11.115, 0.0], [0.0, 0.0, 31.784]], "sites_fractional": [["Ga", 0.0209, 0.0075, 0.439], ["Ga", 0.2067, 0.2517, 0.4468], ["Ga", 0.9766, 0.4892, 0.4331], ["Ga", 0.2768, 0.7262, 0.4432], ["Ga", 0.4685, 0.9777, 0.4411], ["Ga", 0.7764, 0.2572, 0.4355], ["Ga", 0.5187, 0.5075, 0.4348], ["Ga", 0.7124, 0.7367, 0.434], ["P", 0.1181, 0.3765, 0.3939], ["As", 0.3652, 0.1366, 0.4023], ["P", 0.1276, 0.8569, 0.4005], ["As", 0.3776, 0.6123, 0.3908], ["P", 0.6331, 0.3695, 0.3945], ["As", 0.8809, 0.1135, 0.3929], ["P", 0.6123, 0.8812, 0.3939], ["As", 0.864, 0.6312, 0.3923], ["Ga", 0.0034, 0.2477, 0.3494], ["Ga", 0.2467, 0.9993, 0.3547], ["Ga", 0.0047, 0.7516, 0.351], ["Ga", 0.2407, 0.4943, 0.349], ["Ga", 0.5014, 0.2469, 0.3528], ["Ga", 0.7425, 0.9974, 0.3497], ["Ga", 0.5017, 0.7494, 0.349], ["Ga", 0.7435, 0.4981, 0.349], ["P", 0.125, 0.125, 0.306], ["As", 0.375, 0.375, 0.306], ["P", 0.125, 0.625, 0.306], ["As", 0.375, 0.875, 0.306], ["P", 0.625, 0.125, 0.306], ["As", 0.875, 0.375, 0.306], ["P", 0.625, 0.625, 0.306], ["As", 0.875, 0.875, 0.306], ["Ga", 0.0044, 0.0, 0.2623], ["Ga", 0.2456, 0.25, 0.2623], ["Ga", 0.0044, 0.5, 0.2623], ["Ga", 0.2456, 0.75, 0.2623], ["Ga", 0.5044, 0.0, 0.2623], ["Ga", 0.7456, 0.25, 0.2623], ["Ga", 0.5044, 0.5, 0.2623], ["Ga", 0.7456, 0.75, 0.2623], ["P", 0.125, 0.375, 0.2186], ["As", 0.375, 0.125, 0.2186], ["P", 0.125, 0.875, 0.2186], ["As", 0.375, 0.625, 0.2186], ["P", 0.625, 0.375, 0.2186], ["As", 0.875, 0.125, 0.2186], ["P", 0.625, 0.875, 0.2186], ["As", 0.875, 0.625, 0.2186], ["Ga", 0.0044, 0.25, 0.1749], ["Ga", 0.2456, 0.0, 0.1749], ["Ga", 0.0044, 0.75, 0.1749], ["Ga", 0.2456, 0.5, 0.1749], ["Ga", 0.5044, 0.25, 0.1749], ["Ga", 0.7456, 0.0, 0.1749], ["Ga", 0.5044, 0.75, 0.1749], ["Ga", 0.7456, 0.5, 0.1749], ["P", 0.125, 0.125, 0.1311], ["As", 0.375, 0.375, 0.1311], ["P", 0.125, 0.625, 0.1311], ["As", 0.375, 0.875, 0.1311], ["P", 0.625, 0.125, 0.1311], ["As", 0.875, 0.375, 0.1311], ["P", 0.625, 0.625, 0.1311], ["As", 0.875, 0.875, 0.1311], ["Ga", 0.9973, 0.003, 0.0871], ["Ga", 0.243, 0.2578, 0.0887], ["Ga", 0.9952, 0.5118, 0.0867], ["Ga", 0.248, 0.746, 0.0877], ["Ga", 0.501, 0.0077, 0.087], ["Ga", 0.7494, 0.2444, 0.0858], ["Ga", 0.5078, 0.5003, 0.0841], ["Ga", 0.7439, 0.7495, 0.0843], ["P", 0.1168, 0.38, 0.0472], ["As", 0.3862, 0.1545, 0.045], ["P", 0.1288, 0.8821, 0.0481], ["As", 0.3651, 0.6205, 0.0376], ["P", 0.643, 0.3774, 0.0414], ["As", 0.8716, 0.1168, 0.0374], ["P", 0.6093, 0.8747, 0.0422], ["As", 0.8871, 0.6451, 0.0357], ["Ga", 0.0142, 0.2512, 0.0004], ["Ga", 0.2403, 0.0299, 0.0135], ["Ga", 0.0465, 0.7739, 0.9916], ["Ga", 0.2034, 0.5124, 0.9978], ["Ga", 0.533, 0.2539, 0.9943], ["Ga", 0.7239, 0.9973, 0.9949], ["Ga", 0.4434, 0.7935, 0.999], ["Ga", 0.792, 0.4779, 0.9977], ["O", 0.7328, 0.9258, 0.9409], ["O", 0.3759, 0.0381, 0.8063], ["O", 0.7235, 0.1582, 0.6582], ["O", 0.323, 0.66, 0.8299], ["O", 0.6469, 0.2376, 0.5767], ["O", 0.3583, 0.8616, 0.4582], ["O", 0.4067, 0.334, 0.842], ["Tb", 0.3859, 0.8419, 0.5266], ["Tb", 0.0193, 0.251, 0.8472], ["O", 0.9834, 0.0308, 0.598], ["Tb", 0.6894, 0.7108, 0.9223], ["O", 0.9162, 0.3756, 0.9736], ["Hf", 0.7647, 0.831, 0.7002], ["O", 0.1007, 0.6331, 0.8733], ["O", 0.4715, 0.5138, 0.7622], ["O", 0.4608, 0.931, 0.634], ["Hf", 0.8062, 0.2969, 0.6896], ["O", 0.2688, 0.9949, 0.5445], ["O", 0.5424, 0.8483, 0.786], ["Tb", 0.9232, 0.4146, 0.5236], ["Tb", 0.2297, 0.0564, 0.7572], ["Tb", 0.5408, 0.3685, 0.6164], ["Tb", 0.8904, 0.857, 0.6033], ["Tb", 0.1618, 0.6888, 0.6031], ["O", 0.9612, 0.4125, 0.7916], ["O", 0.8822, 0.2012, 0.7365], ["O", 0.436, 0.4058, 0.5599], ["Tb", 0.4933, 0.5475, 0.8393], ["O", 0.6905, 0.8451, 0.6393], ["O", 0.9795, 0.2318, 0.5439], ["O", 0.5615, 0.7928, 0.5536], ["O", 0.7263, 0.4503, 0.5226], ["O", 0.626, 0.6933, 0.8565], ["O", 0.002, 0.5668, 0.4848], ["Tb", 0.4921, 0.1491, 0.8539], ["Tb", 0.7223, 0.9895, 0.5042], ["Hf", 0.347, 0.8355, 0.674], ["Tb", 0.1622, 0.5327, 0.8158], ["Tb", 0.4, 0.8577, 0.8339], ["O", 0.2052, 0.935, 0.6494], ["O", 0.5012, 0.7799, 0.945], ["O", 0.7483, 0.6463, 0.6925], ["Tb", 0.3096, 0.0503, 0.606], ["O", 0.706, 0.1824, 0.4814], ["O", 0.1456, 0.3911, 0.8659], ["Tb", 0.0778, 0.0599, 0.5345], ["Tb", 0.8476, 0.1901, 0.592], ["O", 0.9331, 0.4368, 0.6935], ["Tb", 0.8209, 0.5645, 0.6289], ["O", 0.3513, 0.1262, 0.9071], ["O", 0.1893, 0.4291, 0.9485], ["O", 0.5046, 0.3242, 0.9439], ["O", 0.189, 0.1956, 0.6205], ["Tb", 0.426, 0.3246, 0.775], ["Tb", 0.5259, 0.0259, 0.7552], ["Hf", 0.3057, 0.475, 0.5231], ["O", 0.449, 0.185, 0.6279], ["O", 0.1812, 0.5053, 0.5732], ["O", 0.6034, 0.1074, 0.9791], ["O", 0.3349, 0.927, 0.9773], ["Tb", 0.9949, 0.7961, 0.8839], ["O", 0.1203, 0.1196, 0.4655], ["O", 0.9482, 0.2352, 0.6505], ["O", 0.9114, 0.9006, 0.6753], ["Tb", 0.8138, 0.0525, 0.8858], ["O", 0.1608, 0.17, 0.7062], ["Tb", 0.0848, 0.3657, 0.62], ["O", 0.5319, 0.956, 0.871], ["O", 0.1835, 0.4109, 0.6774], ["O", 0.1385, 0.6486, 0.9689], ["Tb", 0.3301, 0.3517, 0.9084], ["O", 0.3953, 0.1732, 0.7312], ["Tb", 0.5904, 0.3184, 0.5159], ["O", 0.7543, 0.0064, 0.5704], ["Tb", 0.9164, 0.0402, 0.7733], ["Tb", 0.8869, 0.5482, 0.7465], ["Tb", 0.6113, 0.0592, 0.6186], ["O", 0.6232, 0.5918, 0.6015], ["O", 0.8549, 0.8971, 0.8427], ["O", 0.8802, 0.6682, 0.9093], ["O", 0.5842, 0.1945, 0.7905], ["O", 0.7278, 0.4115, 0.7418], ["O", 0.2387, 0.4031, 0.7642], ["Tb", 0.0493, 0.0634, 0.664], ["Tb", 0.0537, 0.769, 0.7079], ["O", 0.2918, 0.6553, 0.4985], ["Tb", 0.7144, 0.8023, 0.8079], ["O", 0.4365, 0.4231, 0.6778], ["O", 0.9089, 0.4227, 0.5936], ["O", 0.0412, 0.8708, 0.9448], ["O", 0.8842, 0.3589, 0.8835], ["Tb", 0.0054, 0.4882, 0.9146], ["O", 0.6645, 0.1765, 0.8876], ["O", 0.091, 0.6129, 0.7502], ["O", 0.4538, 0.4343, 0.4806], ["O", 0.7676, 0.7918, 0.4863], ["O", 0.8414, 0.6901, 0.5617], ["O", 0.0157, 0.0887, 0.8893], ["O", 0.6092, 0.6287, 0.4596], ["O", 0.9835, 0.6922, 0.6406], ["O", 0.2216, 0.701, 0.6776], ["Tb", 0.6923, 0.3653, 0.9076], ["O", 0.2184, 0.3483, 0.4936], ["O", 0.1335, 0.1318, 0.9806], ["O", 0.4779, 0.6998, 0.6762], ["O", 0.6506, 0.4236, 0.8448], ["O", 0.2415, 0.8625, 0.883], ["O", 0.5295, 0.9835, 0.4952], ["O", 0.6959, 0.4166, 0.6568], ["Tb", 0.4973, 0.9875, 0.936], ["O", 0.0847, 0.1593, 0.789], ["Tb", 0.751, 0.3085, 0.8026], ["Tb", 0.9601, 0.7497, 0.5075], ["Tb", 0.0673, 0.3182, 0.7381], ["Tb", 0.2842, 0.5393, 0.7139], ["O", 0.0617, 0.8095, 0.5609], ["Tb", 0.2707, 0.6768, 0.9072], ["Tb", 0.1755, 0.0223, 0.9209], ["O", 0.89, 0.3618, 0.4564], ["O", 0.8538, 0.7533, 0.7537], ["Tb", 0.6734, 0.6412, 0.5295], ["O", 0.9528, 0.9561, 0.491], ["O", 0.708, 0.5277, 0.9505], ["O", 0.849, 0.1493, 0.8244], ["O", 0.0721, 0.9438, 0.7384], ["Hf", 0.5393, 0.7462, 0.615], ["Tb", 0.5894, 0.53, 0.7061], ["O", 0.7212, 0.9584, 0.7422], ["Tb", 0.3184, 0.2577, 0.6756], ["O", 0.401, 0.5354, 0.8994], ["O", 0.3545, 0.7475, 0.5969], ["O", 0.3613, 0.9199, 0.7265]]}, "structure_after_r2scan": {"lattice_angstrom": [[11.115, 0.0, 0.0], [0.0, 11.115, 0.0], [0.0, 0.0, 31.784]], "sites_fractional": [["Ga", 0.0205, 0.007, 0.4387], ["Ga", 0.2065, 0.2483, 0.4461], ["Ga", 0.978, 0.486, 0.4327], ["Ga", 0.2744, 0.7269, 0.4416], ["Ga", 0.4703, 0.9759, 0.4401], ["Ga", 0.7778, 0.2567, 0.4353], ["Ga", 0.5189, 0.5069, 0.4341], ["Ga", 0.7131, 0.735, 0.4338], ["P", 0.1191, 0.3748, 0.3934], ["As", 0.366, 0.1358, 0.4022], ["P", 0.1271, 0.8569, 0.3999], ["As", 0.3773, 0.6112, 0.3902], ["P", 0.6336, 0.3687, 0.3943], ["As", 0.8811, 0.1132, 0.3925], ["P", 0.6139, 0.8801, 0.3934], ["As", 0.8649, 0.6294, 0.3924], ["Ga", 0.0035, 0.2475, 0.3491], ["Ga", 0.2465, 0.9991, 0.3544], ["Ga", 0.0044, 0.7507, 0.3508], ["Ga", 0.2403, 0.4938, 0.3486], ["Ga", 0.5015, 0.2466, 0.3525], ["Ga", 0.7427, 0.9974, 0.3494], ["Ga", 0.5018, 0.7487, 0.3489], ["Ga", 0.7431, 0.4978, 0.3489], ["P", 0.125, 0.125, 0.306], ["As", 0.375, 0.375, 0.306], ["P", 0.125, 0.625, 0.306], ["As", 0.375, 0.875, 0.306], ["P", 0.625, 0.125, 0.306], ["As", 0.875, 0.375, 0.306], ["P", 0.625, 0.625, 0.306], ["As", 0.875, 0.875, 0.306], ["Ga", 0.0044, 0.0, 0.2623], ["Ga", 0.2456, 0.25, 0.2623], ["Ga", 0.0044, 0.5, 0.2623], ["Ga", 0.2456, 0.75, 0.2623], ["Ga", 0.5044, 0.0, 0.2623], ["Ga", 0.7456, 0.25, 0.2623], ["Ga", 0.5044, 0.5, 0.2623], ["Ga", 0.7456, 0.75, 0.2623], ["P", 0.125, 0.375, 0.2186], ["As", 0.375, 0.125, 0.2186], ["P", 0.125, 0.875, 0.2186], ["As", 0.375, 0.625, 0.2186], ["P", 0.625, 0.375, 0.2186], ["As", 0.875, 0.125, 0.2186], ["P", 0.625, 0.875, 0.2186], ["As", 0.875, 0.625, 0.2186], ["Ga", 0.0044, 0.25, 0.1749], ["Ga", 0.2456, 0.0, 0.1749], ["Ga", 0.0044, 0.75, 0.1749], ["Ga", 0.2456, 0.5, 0.1749], ["Ga", 0.5044, 0.25, 0.1749], ["Ga", 0.7456, 0.0, 0.1749], ["Ga", 0.5044, 0.75, 0.1749], ["Ga", 0.7456, 0.5, 0.1749], ["P", 0.125, 0.125, 0.1311], ["As", 0.375, 0.375, 0.1311], ["P", 0.125, 0.625, 0.1311], ["As", 0.375, 0.875, 0.1311], ["P", 0.625, 0.125, 0.1311], ["As", 0.875, 0.375, 0.1311], ["P", 0.625, 0.625, 0.1311], ["As", 0.875, 0.875, 0.1311], ["Ga", 0.0003, 0.0015, 0.0875], ["Ga", 0.2445, 0.2564, 0.089], ["Ga", 0.9978, 0.5096, 0.0862], ["Ga", 0.2485, 0.7452, 0.0875], ["Ga", 0.5038, 0.0052, 0.0874], ["Ga", 0.7501, 0.2434, 0.0859], ["Ga", 0.5091, 0.5002, 0.084], ["Ga", 0.7443, 0.747, 0.0845], ["P", 0.1222, 0.379, 0.0464], ["As", 0.3892, 0.1522, 0.0463], ["P", 0.1309, 0.8817, 0.0481], ["As", 0.3676, 0.6217, 0.0377], ["P", 0.6443, 0.3762, 0.0416], ["As", 0.874, 0.114, 0.0383], ["P", 0.6104, 0.8704, 0.0434], ["As", 0.8871, 0.6422, 0.0357], ["Ga", 0.0196, 0.2449, 0.0019], ["Ga", 0.2461, 0.0276, 0.0138], ["Ga", 0.0428, 0.7738, 0.9923], ["Ga", 0.2064, 0.5162, 0.9975], ["Ga", 0.5349, 0.2468, 0.9962], ["Ga", 0.727, 0.9909, 0.9971], ["Ga", 0.4461, 0.7945, 0.9984], ["Ga", 0.7965, 0.4705, 0.9975], ["O", 0.733, 0.9194, 0.943], ["O", 0.374, 0.0233, 0.8064], ["O", 0.7232, 0.1526, 0.6565], ["O", 0.3219, 0.6423, 0.8317], ["O", 0.6434, 0.2298, 0.5752], ["O", 0.3597, 0.8601, 0.4559], ["O", 0.4041, 0.3185, 0.8399], ["Tb", 0.3877, 0.8375, 0.5242], ["Tb", 0.0208, 0.2391, 0.8469], ["O", 0.9781, 0.0268, 0.5974], ["Tb", 0.6953, 0.6977, 0.9223], ["O", 0.9249, 0.3711, 0.975], ["Hf", 0.764, 0.8212, 0.7007], ["O", 0.0983, 0.6169, 0.8719], ["O", 0.4707, 0.503, 0.7617], ["O", 0.4618, 0.922, 0.6388], ["Hf", 0.8038, 0.2914, 0.6893], ["O", 0.2687, 0.9873, 0.5429], ["O", 0.5351, 0.8272, 0.7858], ["Tb", 0.9264, 0.4148, 0.5238], ["Tb", 0.2257, 0.0451, 0.7573], ["Tb", 0.5382, 0.3597, 0.615], ["Tb", 0.8865, 0.8514, 0.6026], ["Tb", 0.1592, 0.6841, 0.602], ["O", 0.9598, 0.4001, 0.792], ["O", 0.8725, 0.193, 0.7372], ["O", 0.4323, 0.4059, 0.5593], ["Tb", 0.4993, 0.5347, 0.837], ["O", 0.6896, 0.8351, 0.6395], ["O", 0.9943, 0.235, 0.5477], ["O", 0.5621, 0.7903, 0.5545], ["O", 0.7266, 0.4433, 0.5228], ["O", 0.6401, 0.6717, 0.8556], ["O", 0.0061, 0.5644, 0.4841], ["Tb", 0.4952, 0.1341, 0.8517], ["Tb", 0.7236, 0.9864, 0.5028], ["Hf", 0.3434, 0.821, 0.6746], ["Tb", 0.1625, 0.5171, 0.815], ["Tb", 0.3936, 0.843, 0.8346], ["O", 0.2002, 0.9187, 0.6496], ["O", 0.5099, 0.7748, 0.9457], ["O", 0.7496, 0.6377, 0.6935], ["Tb", 0.3096, 0.0312, 0.6058], ["O", 0.7092, 0.18, 0.4811], ["O", 0.1478, 0.3783, 0.8663], ["Tb", 0.0789, 0.0547, 0.5347], ["Tb", 0.8463, 0.1879, 0.5917], ["O", 0.9287, 0.4301, 0.6944], ["Tb", 0.8196, 0.5585, 0.6281], ["O", 0.3584, 0.1122, 0.9055], ["O", 0.2039, 0.4489, 0.9446], ["O", 0.5043, 0.3115, 0.9451], ["O", 0.1871, 0.1755, 0.6201], ["Tb", 0.429, 0.3114, 0.7729], ["Tb", 0.5195, 0.0064, 0.7538], ["Hf", 0.305, 0.4745, 0.5212], ["O", 0.4465, 0.1737, 0.6254], ["O", 0.1764, 0.5012, 0.5709], ["O", 0.6099, 0.1032, 0.9822], ["O", 0.3431, 0.9277, 0.9772], ["Tb", 0.0055, 0.7881, 0.8851], ["O", 0.1194, 0.118, 0.4655], ["O", 0.9489, 0.2296, 0.6512], ["O", 0.9081, 0.8931, 0.6754], ["Tb", 0.8236, 0.0403, 0.889], ["O", 0.1588, 0.1583, 0.7058], ["Tb", 0.0874, 0.3504, 0.6147], ["O", 0.5382, 0.9351, 0.8683], ["O", 0.1812, 0.3973, 0.6744], ["O", 0.1379, 0.652, 0.9706], ["Tb", 0.3338, 0.3371, 0.9074], ["O", 0.3925, 0.1553, 0.73], ["Tb", 0.5885, 0.3131, 0.5141], ["O", 0.7544, 0.0004, 0.5693], ["Tb", 0.9132, 0.0285, 0.7725], ["Tb", 0.8841, 0.5402, 0.7479], ["Tb", 0.6102, 0.0511, 0.6172], ["O", 0.6211, 0.5861, 0.6014], ["O", 0.8563, 0.883, 0.8467], ["O", 0.8899, 0.6582, 0.9132], ["O", 0.5846, 0.1763, 0.7883], ["O", 0.7236, 0.4014, 0.7411], ["O", 0.2385, 0.3868, 0.762], ["Tb", 0.0466, 0.0531, 0.6633], ["Tb", 0.0521, 0.7578, 0.7069], ["O", 0.2911, 0.6559, 0.4975], ["Tb", 0.7123, 0.7977, 0.8095], ["O", 0.4353, 0.4078, 0.6781], ["O", 0.904, 0.4122, 0.5944], ["O", 0.0342, 0.8731, 0.9464], ["O", 0.882, 0.341, 0.885], ["Tb", 0.0009, 0.4793, 0.9149], ["O", 0.6588, 0.1512, 0.8922], ["O", 0.0893, 0.5983, 0.7491], ["O", 0.454, 0.4372, 0.4806], ["O", 0.7673, 0.7873, 0.4866], ["O", 0.8436, 0.6786, 0.5605], ["O", 0.0262, 0.0777, 0.8885], ["O", 0.609, 0.6276, 0.4592], ["O", 0.9815, 0.6871, 0.6397], ["O", 0.2183, 0.6861, 0.6759], ["Tb", 0.6879, 0.3474, 0.9076], ["O", 0.2192, 0.3463, 0.4925], ["O", 0.1401, 0.1302, 0.9808], ["O", 0.4741, 0.6857, 0.6759], ["O", 0.6455, 0.3965, 0.8438], ["O", 0.2324, 0.8416, 0.8848], ["O", 0.5289, 0.9798, 0.4946], ["O", 0.694, 0.4089, 0.656], ["Tb", 0.5155, 0.9829, 0.9344], ["O", 0.0777, 0.149, 0.7872], ["Tb", 0.7532, 0.2914, 0.8003], ["Tb", 0.96, 0.7465, 0.5062], ["Tb", 0.0638, 0.309, 0.7359], ["Tb", 0.2831, 0.5248, 0.7118], ["O", 0.0584, 0.8093, 0.5606], ["Tb", 0.271, 0.6472, 0.9072], ["Tb", 0.1843, 0.01, 0.9218], ["O", 0.8926, 0.3589, 0.4567], ["O", 0.8554, 0.7478, 0.7544], ["Tb", 0.672, 0.6355, 0.5291], ["O", 0.9519, 0.9543, 0.4903], ["O", 0.7132, 0.5129, 0.9494], ["O", 0.8475, 0.1333, 0.8259], ["O", 0.0694, 0.9322, 0.7386], ["Hf", 0.5373, 0.7402, 0.615], ["Tb", 0.587, 0.5216, 0.705], ["O", 0.7172, 0.945, 0.7431], ["Tb", 0.3165, 0.2428, 0.6742], ["O", 0.4153, 0.5176, 0.8979], ["O", 0.3531, 0.7474, 0.5972], ["O", 0.351, 0.8993, 0.7281]]}, "definitions": "The barrier for holes is the channel's valence edge less the insulator's, and that for electrons is the insulator's conduction edge less the channel's. By our own rule, the glass's valence edge passes over one filled level for every 20 anions, which in oxides usually puts it 0.2 to 0.7 eV under the highest, and with nitrogen can put it further. Its conduction edge passes over up to as many empty levels that are spread over fewer than ten atoms.", "run_times": ["r²SCAN and HSE06 on the channel's crystal in our DFT code (8 atoms): 49 s on 16 vCPUs (AMD EPYC).", "melt, quench and vibrations of the glass with PET-MAD, 6 runs (97 atoms): 772 to 885 s each on 4 vCPUs (Intel Xeon).", "r²SCAN relaxation of the glass in our DFT code, 6 runs (97 atoms): 144 to 736 s each on 16 vCPUs (AMD EPYC, Intel Xeon).", "levels of the glass in our DFT code, once with HSE06 and twice with dielectric-dependent PBE0, 6 runs (97 atoms): 218 to 543 s each on 16 vCPUs (AMD EPYC, Intel Xeon).", "melt and quench of the insulator on the channel with PET-MAD, 10 runs (220 atoms): 652 to 1,135 s each on 16 vCPUs (AMD EPYC, Intel Xeon).", "r²SCAN relaxation of the stack in our DFT code, 10 runs (220 atoms): 231 to 627 s each on 16 vCPUs (AMD EPYC, Intel Xeon)."]}